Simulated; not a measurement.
{"formula": "Na3Tl3SnO8", "space_group": "R-3m", "property": "effective masses", "method": {"name": "r²SCAN without spin–orbit coupling or phonons, as the bare bands' conductivity masses, averaged over each edge's carriers at 300 K", "program": "The DFT code and BoltzTraP2 26.3.1", "known_error": "In our tests against HSE06 with spin–orbit coupling, r²SCAN's mean masses were 8% off for the electrons of 12 semiconductors and 13% off for the holes of nine, which were mostly too light."}, "notes": ["A carrier's mass is the harmonic mean over directions.", "The distance to the next band is the least at one k-point, among the states within 0.1 eV of the edge.", "Values are capped at 50 mₑ. A heavier mass is only rough, and the interpolation's noise can make it far too light.", "The remaining notes are on the crystal's structure and ground state.", "The gap of an oxide of Zn, Cd, In or tetravalent Sn in r²SCAN is often half the real one."], "values": {"electron_mass_mₑ": 0.3, "electron_masses_by_direction_mₑ": {"in the ab plane": 0.28, "along c": 0.39}, "electron_density_of_states_mass_mₑ": 0.3, "effective_density_of_conduction_states_at_300_K_per_cm3": 4.1e+18, "conduction_bottom_at": "Γ", "distance_to_the_next_conduction_band_eV": 2.51, "hole_mass_mₑ": 2.9, "hole_masses_by_direction_mₑ": {"in the ab plane": 1.9, "along c": "over 50"}, "hole_density_of_states_mass_mₑ": 7.5, "effective_density_of_valence_states_at_300_K_per_cm3": 5.1e+20, "valence_top_at": "Γ", "distance_to_the_next_valence_band_eV": 0.0}, "structure": {"cell": {"a": 6.65, "c": 16.575}, "sites": [["Na", "9d", 0.5, 0, 0.5], ["Tl", "9e", 0.5, 0, 0], ["Sn", "3a", 0, 0, 0], ["O", "6c", 0, 0, 0.2598], ["O", "18h", 0.1517, 0.8483, 0.0694]], "relaxed_in": "r²SCAN", "starting_structure": "a calculated one from the Alexandria database"}, "ground_state": {"method": "r²SCAN", "program": "dft", "energy_above_hull_meV_per_atom": 22, "magnetic_order": "none"}, "notes_on_the_results": {"notes": ["Holes, whose edge lies at Γ: 1.94 mₑ in the ab plane and 130 along c, with a harmonic mean of 2.89. Their density-of-states mass, with all bands and valleys, is 7.49 mₑ. At the edge's own wavevector, the next band lies 0.04 eV lower. Among the states within 0.1 eV of the edge, that vertical distance falls to zero."]}, "run_times": {"this_property": ["r²SCAN single point with band energies, 2 runs (15 atoms, 50 k-points): 17 s (bands at 22 k-points) and 22 s (bands at 40 k-points) on 4 vCPUs (Intel Xeon).", "r²SCAN single point with band energies, 4 runs (15 atoms, 50 k-points): from 7 s (bands at 191 k-points) to 15 s (bands at 320 k-points) on 16 vCPUs, summing to 40 s.", "BoltzTraP2, band interpolation and Boltzmann transport (15 atoms, 9 bands, 468 irreducible k-points): 23 s on 4 vCPUs (Intel Xeon).", "Together these used 15 vCPU-minutes."]}}